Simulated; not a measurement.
{"molecule": "HfOF2", "what": "The cross section and rate for the ionisation of difluorooxohafnium by electrons, with its polarisability, in the gas", "formula": "F2HfO", "about": "Each species is calculated as one molecule in vacuum, in its lowest form found. Molecules are chosen to fill series, and some have never been made.", "series": ["The ions of MOF2, in the gas", "The ions of Hf(O)X2, in the gas", "The ions of HfOFₙ, in the gas"], "method": {"structure": "The lowest form found of the neutral, a singlet, from starts that the learned potential OrbMol-v2 proposed. It was relaxed in ωB97X-D3(BJ), in PySCF.", "cross_section": "The binary-encounter-Bethe (BEB) model of Kim and Rudd (Phys. Rev. A 50, 3954), a formula with no fitted constant, on the binding and kinetic energies of Hartree–Fock orbitals from PySCF 2.15.1. Those are in def2-TZVP. The level with the largest share (100%) of the orbital that ωB97X-D3(BJ)'s ion lacks is moved to ωB97M-V's vertical ionisation energy, as is any that lies above that, and the others keep Hartree–Fock's energies, which are often too deep. The rates depend strongly on those levels, so they're rougher than the peak. It's the total over all the ions that a collision gives, but leaves out excitation followed by autoionisation. Orbitals of like energies are listed together. Atoms beyond Ne have that basis uncontracted, and SBKJC core potentials, after Huo and Kim (Chem. Phys. Lett. 319, 576). Ionisation from those cores is left out.", "on_G₀W₀'s_levels": "The same sum, on ωB97X-D3(BJ)'s orbitals in that basis, with their binding energies from PySCF's G₀W₀ (density-fitted, by analytic continuation), and with no level moved. Each estimates a band of the photoelectron spectrum, without spin–orbit coupling, though beyond about 20 eV a real band often breaks up into satellites. Levels that DFT puts deeper than 40 eV only keep DFT's energies, and are marked so. A level's make-up is Löwdin's, in the free atoms' orbitals.", "dipole_and_polarisability": "ωB97M-V without its VV10 term, in PySCF, with all electrons in x2c-TZVPPall and diffuse functions. The polarisability is the electronic part alone, from the dipole in small static fields."}, "checks_against_measurements": ["On 1 measured peak cross section of a transition metal's compound, BEB on Hartree–Fock's levels is off by 0.30 Å² (2.0%), but that is too few to judge. BEB on G₀W₀'s levels is off by 9.7%.", "The rates, and the cross sections away from the peak, aren't checked.", "On 23 measured first photoelectron bands of transition metals' compounds (mostly closed shells), G₀W₀ is off by a mean of 0.25 eV (2.6%) and at most 0.7 eV, which passes the limit of 5% that was set beforehand. Their deeper levels aren't checked.", "On 16 measured polarisabilities (of hydrides, halides, three metallocenes and OsO4), ωB97M-V is off by a mean of 0.31 Å³ (3.6%), which passes the limit of 6% that was set beforehand, as do its trends. It had no case like this one, so this counts as unchecked."], "vertical_ionisation_energy_eV": {"ωB97M-V": 10.98, "PBE0-D3(BJ)": 10.9, "r²SCAN-D4": 10.86, "B2GP-PLYP-D3(BJ)": 11.22, "CCSD(T)": 11.22}, "Hartree–Fock_orbitals_[binding_eV,kinetic_eV,electrons]": [[12.4, 50.6, 2, "moved to the ionisation energy"], [12.4, 55.7, 2, "moved to the ionisation energy"], [12.9, 64.7, 2], [17.0, 81.1, 4], [17.3, 78.5, 4], [18.0, 80.0, 4], [31.5, 80.4, 2], [40.7, 100.7, 2], [41.5, 103.0, 2], [46.9, 44.7, 4], [47.3, 49.8, 2], [82.9, 32.9, 2], [558.1, 794.6, 2], [714.7, 1013.4, 4]], "BEB_cross_section_Å²": {"12 eV": 0.155, "15 eV": 0.722, "20 eV": 1.9, "30 eV": 4.05, "50 eV": 6.13, "70 eV": 7.0, "100 eV": 7.32, "200 eV": 6.5, "500 eV": 4.19, "1000 eV": 2.64}, "its_peak": {"eV": 102, "Å²": 7.32}, "BEB_rate_coefficient_for_Maxwellian_electrons_m³_per_s": {"kT = 2 eV": {"value": 1e-16, "with_the_methods'_highest_and_lowest_ionisation_energies": [9.1e-17, 1.1e-16]}, "kT = 3 eV": {"value": 9.6e-16, "with_the_methods'_highest_and_lowest_ionisation_energies": [8.8e-16, 1e-15]}, "kT = 5 eV": {"value": 7e-15, "with_the_methods'_highest_and_lowest_ionisation_energies": [6.6e-15, 7.2e-15]}, "kT = 10 eV": {"value": 4e-14, "with_the_methods'_highest_and_lowest_ionisation_energies": [3.9e-14, 4.1e-14]}}, "on_G₀W₀'s_levels": {"G₀W₀_levels_[binding_eV,kinetic_eV,electrons,make-up]": [[11.2, 59.0, 2, "79% O 2p"], [11.3, 65.7, 2, "78% O 2p"], [11.5, 53.8, 2, "75% O 2p"], [14.8, 82.1, 4, "96% F 2p"], [15.2, 77.9, 4, "88% F 2p"], [15.6, 79.8, 2, "85% F 2p"], [15.9, 79.9, 2, "89% F 2p"], [26.6, 82.2, 2, "81% O 2s"], [35.7, 106.5, 4, "88% F 2s"], [42.4, 43.9, 6, "93% Hf 5p", "DFT's"], [74.2, 33.4, 2, "98% Hf 5s", "DFT's"], [521.7, 793.9, 2, "100% O 1s", "DFT's"], [673.1, 1012.9, 4, "100% F 1s", "DFT's"]], "BEB_cross_section_Å²": {"12 eV": 0.124, "15 eV": 0.741, "20 eV": 2.38, "30 eV": 4.77, "50 eV": 7.11, "70 eV": 8.03, "100 eV": 8.34, "200 eV": 7.34, "500 eV": 4.7, "1000 eV": 2.95}, "its_peak": {"eV": 99, "Å²": 8.34}, "BEB_rate_coefficient_for_Maxwellian_electrons_m³_per_s": {"kT = 2 eV": 1.1e-16, "kT = 3 eV": 1.1e-15, "kT = 5 eV": 8.3e-15, "kT = 10 eV": 4.8e-14}, "agreement": "Its first level, at 11.18 eV, is 2% above ωB97M-V's vertical ionisation energy. Its peak is 14% above that on Hartree–Fock's levels, and its rate at kT = 3 eV is 15% above theirs."}, "in_ωB97M-V": {"dipole_moment_D": 4.58, "mean_polarisability_Å³": 5.36}, "atoms_in_ωB97X-D3(BJ)_Å": "Hf 0.000 0.000 0.000; O -0.415 1.077 -1.321; F 0.842 0.918 1.488; F 0.705 -1.704 -0.605", "run_times": ["ωB97X-D3(BJ) relaxations of a neutral species, with its vibrations, and its single points in four functionals and with spin–orbit coupling, and its ions at that structure, its Hartree–Fock orbitals and its dipole in small fields, in PySCF (4 atoms): 397 s on 4 vCPUs (AMD EPYC).", "ωB97X-D3(BJ) single points of a neutral and its cation, with the neutral's Hartree–Fock orbitals and G0W0 levels, in PySCF (4 atoms): 14 s on 4 vCPUs (AMD EPYC)."]}